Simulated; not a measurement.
{"formula": "TlYSe2", "space_group": "R-3m", "property": "Raman spectrum", "method": {"name": "harmonic modes at Γ, from force constants by displacements in r²SCAN+rVV10, and Born charges and Raman tensors by perturbation theory in r²SCAN, with Placzek's formula for a powder's areas at 532 nm and 300 K, off resonance", "program": "The DFT code, with our own scripts for the modes, their symmetries and their areas", "known_error": "In our tests on 40 insulators, half of 110 measured Raman lines were met within 1.4%, and nine in ten within 7%; the line of largest area was the one that is measured strongest in 8 of 10 crystals (whose spectra we took from memory), and no efficiency was set against a measured one."}, "notes": ["Strongest means of largest area. Widths aren't calculated, and a narrow line may stand taller.", "The vibrations are calculated without spin–orbit coupling, which can shift them with such heavy atoms.", "The remaining notes are on the crystal's structure and ground state.", "The gap in r²SCAN+rVV10 is typically 20 to 30% too narrow, by our tests."], "caution": "Some of these results are doubtful; see the notes after them.", "structure": {"cell": {"a": 4.141, "c": 23.077}, "sites": [["Tl", "3a", 0, 0, 0], ["Y", "3b", 0, 0, 0.5], ["Se", "6c", 0, 0, 0.2354]], "relaxed_in": "r²SCAN+rVV10", "starting_structure": "a calculated one from the Materials Project"}, "values": {"lines_allowed_by_symmetry": 2, "strongest_line_cm-1": 165, "strongest_line_percent_of_area": 82, "strongest_line_efficiency_1e-9_per_cm_per_sr": 570, "total_efficiency_1e-9_per_cm_per_sr": 690, "lines": [{"frequency_cm-1": 130, "symmetry": "Eg", "area_percent_of_strongest": 22, "kinetic_energy_and_motion": "Se 100%"}, {"frequency_cm-1": 165, "symmetry": "A1g", "area_percent_of_strongest": 100, "kinetic_energy_and_motion": "Se 100%"}], "optical_modes_by_where_symmetry_allows_them": {"Raman": "A1g + Eg", "infrared": "2A2u + 2Eu"}, "mean_electronic_permittivity": 7.36}, "ground_state": {"method": "r²SCAN+rVV10", "program": "dft", "energy_above_hull_meV_per_atom": 0, "magnetic_order": "none"}, "notes_on_the_results": {"notes": ["In the vibration at 165 cm⁻¹, with the largest move of an atom taken as 0.1 Å, the first-order changes of length include +0.06 Å for Y–Se (2.87 Å long).", "With a least direct gap of only 2.36 eV in r²SCAN+rVV10, the Raman strengths are rough, and in our test a gap of 1.2 eV gave ZnO the wrong strongest line. They grow fast as a gap narrows, so any error in the gap shows in them, and a laser of 2.33 eV that is near the real gap, or above it, gives other strengths, by resonance.", "A separate calculation of its harmonic spectrum, by frozen waves, found no imaginary mode at its own wavevectors."]}, "run_times": {"this_property": ["r²SCAN+rVV10 finite-difference Γ-point phonons with their ground state (4 atoms, 196 k-points): 13 s on 16 vCPUs (AMD EPYC).", "r²SCAN DFPT permittivity and Born charges with their ground state (4 atoms, 196 k-points, further k-points of its own for the field's response): 28 s on 4 vCPUs (Intel Xeon Platinum 8488C).", "r²SCAN DFPT Raman tensors and χ⁽²⁾ with their ground state (4 atoms, 6×6×6 k-mesh, 11×11×11 k-mesh for the density and further k-points of its own for the field's response): 79 s on 16 vCPUs (Intel Xeon).", "Together these used 26 vCPU-minutes."]}}